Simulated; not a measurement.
{"formula": "Bi3ScS6", "space_group": "R-3", "property": "refractive index and optical absorption", "method": {"name": "r²SCAN+rVV10 by independent particles, moved to HSE06's gap, without excitons, local fields, phonons or spin–orbit coupling", "program": "dft", "known_error": "In our tests on 54 crystals with direct gaps over 1.2 eV, it missed the refractive index measured below the gap by 3% on average, while Abbe numbers were about a quarter too high, and absorption near the edge was often only half the measured."}, "notes": ["If p, d or f levels of Bi form a band edge, spin–orbit coupling mixes them, which can brighten a weak or forbidden transition, though not one that parity forbids.", "The onsets share the error of HSE06's gap. In our tests on 56 compounds of Tl, Pb or Bi, HSE06 without spin–orbit coupling missed the measured gap by 0.5 eV on average, and was usually too wide.", "Coordinates of k are in the reciprocal axes of the conventional cell.", "The remaining notes are on the crystal's structure and ground state.", "Without spin–orbit coupling, the gap in r²SCAN+rVV10 of a compound of Pb, Bi or Po can be far wider than the real one, as it is in PbTe and Bi₂Te₃.", "With spin–orbit coupling a gap in r²SCAN+rVV10 is usually too narrow, so it needn't be nearer the real one than the gap without."], "caution": "Some of these results are doubtful; see the notes after them.", "structure": {"cell": {"a": 11.742, "c": 13.084}, "sites": [["Bi", "18f", 0.0562, 0.2656, 0.1986], ["Sc", "3a", 0, 0, 0], ["Sc", "3b", 0, 0, 0.5], ["S", "18f", 0.0297, 0.1985, 0.3957], ["S", "18f", 0.0323, 0.1896, 0.8828]], "relaxed_in": "r²SCAN+rVV10", "starting_structure": "a calculated one from the Alexandria database"}, "values": {"refractive_index_at_long_wavelengths": 3.06, "electronic_permittivity": 9.37, "refractive_index_at_589_nm": 3.52, "refractive_index_at_589_nm_by_polarisation": {"across c": 3.6, "along c": 3.34}, "birefringence_at_long_wavelengths": 0.159, "birefringence_at_589_nm": 0.26, "abbe_number": null, "onset_of_direct_absorption_at_1_per_μm_eV": 2.57, "onset_above_band_gap_eV": 0.22, "onset_of_direct_absorption_at_10_per_μm_eV": 2.78, "direct_absorption_at_589_nm_per_μm": 0, "efficiency_of_an_ideal_solar_cell_0.5_μm_thick_by_direct_absorption_percent": 10.9}, "ground_state": {"method": "r²SCAN+rVV10", "program": "dft", "energy_above_hull_meV_per_atom": 62, "magnetic_order": "none"}, "notes_on_the_results": {"notes": ["Every transition is moved up by 0.41 eV, which makes the least direct gap 2.37 eV, as in HSE06. That is also its band gap, to within 0.02 eV.", "The transition across r²SCAN+rVV10's least direct gap, at a point near k = (0, 0.04, 0.56), is forbidden or nearly so: its Kane energy 2|p|²/m is under 0.01 eV. The first transition at that point whose mean Kane energy is 1 eV or more lies 0.51 eV higher.", "Up to 9 eV, the mean ε₂, smoothed, has a peak of 19 at 4.0 eV.", "The mean index rises by 0.6115 from 656 to 486 nm, for an Abbe number of 4.1, which doesn't count, since the crystal absorbs at or near those wavelengths.", "Sunlight (AM1.5G) offers 8.2 mA/cm² above the band gap of 2.35 eV, of which a film 500 nm thick on a mirror, with no reflection at its front, absorbs 5.8. With only the radiative loss of a perfect absorber with that gap, a film's efficiency would be 10.9%.", "Spin–orbit coupling, which is left out, narrows the least direct gap by 0.57 eV, and may move the onsets by as much. The absorption at 589 nm could then be much stronger. A solar cell's efficiency could be far from this one."]}, "run_times": {"this_property": ["HSE06 single point with band energies (20 atoms, 3×3×3 k-mesh, bands at 3 k-points): 39 s on 16 vCPUs (AMD EPYC).", "r²SCAN+rVV10 single point with independent-particle optics, 2 runs (20 atoms, 54 k-points): 19 s (1 k-point for the optics, 46 empty bands) and 4.8 min (104 empty bands) on 16 vCPUs (AMD EPYC).", "Together these used 92 vCPU-minutes."]}}